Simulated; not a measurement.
{"film": "amorphous Ga₂O₃", "defect": "two H in an oxygen vacancy", "series": "Pairs of H in oxygen vacancies in amorphous Ga₂O₃, from site to site", "method": "Plane-wave PAW DFT in our DFT code, at the one k-point (¼, ¼, ¼) and at the film's own fixed lattice. r²SCAN found the structures, with the middle of a smooth cutoff at 330 eV in the searches and then at 540 eV. HSE06, DD-PBE0 and HISS are single points at those structures, at 510 eV. DD-PBE0 has 1/ε∞ = 0.307 of exact exchange, by the film's calculated ε∞, and HISS is a double range-separated hybrid. An even number of electrons was relaxed without spin, and then tested for a lower magnetic state in r²SCAN, but in the hybrids only at saddles with a narrow gap. \"HSE06, relaxed\" is no single point, but has each structure converged again in HSE06. At each charge DFT relaxed starting structures about the site, and for a full shell that stayed there a learned potential proposed more. The lowest form at the site was taken, which needn't be the lowest in the cell. Where hops were searched, it then settled, step by step, into any lower minimum that it reaches with its electrons kept, either over less than 0.2 eV or, if that minimum is no hop away, by a way no higher than its lowest hop. Values are for the settled form unless they say otherwise. At charge 0 only forms with both H on metals were searched, and others may lie lower. At +2, which was searched less widely, the pair is H₂, or one H on metal with a hydroxyl near it. A formation energy has the Fermi level at the conduction edge, counts O from ½O₂ and H from ½H₂ at rest, and has Kumagai and Oba's correction for a charge's images. A level (q/q′) is the Fermi level at which those charges tie. Levels are counted from the same method's conduction edge in the perfect cell, with its atoms at rest, so a negative one is in the gap and a positive one in the band. That edge is at Γ, from a 2×2×2 mesh. Electrons that spread over more than a quarter of the atoms are the band's, and give no value. Atoms' shares and charges, lengths and harmonic wavenumbers are r²SCAN's. A free energy adds the ideal gas and three modes for each atom that comes or goes, and no other change in the film's vibrations or edges. To see whether the glass itself had relaxed, each full shell's form was undone, with any missing O put back in the best of up to 25 holes. A form one hop away wasn't, and may include such a gain. It's the end of one of the lowest few hops, and others may end lower. In, Ga and Zn count as bonded to O within 2.65, 2.35 and 2.5 Å, and to H within 2.45, 2.2 and 2.25. A bond to O is broken or made if it passes that by 0.15 Å on both sides. Coordinates are in Å from the O, the vacant site, the H or the middle of two H.", "film's_making": "The film is modelled by 8 cubic, periodic and stoichiometric cells of 180 atoms, with no surface and no hydrogen of their own. A learned potential cooled each from a melt, at 10 K/ps from 1,900 to 700 K, at no pressure. r²SCAN relaxed the cells to zero pressure, though a cube keeps a shear stress of about 1 GPa, and aged them: it put a vacancy (neutral, and +2) or a proton at each O, or a hydride beside each metal atom, relaxed, undid that and relaxed again, and kept any form that was over 0.04 eV lower with no O–O or metal–metal bond. A wider search can still find lower ones. A sputtered or ALD film isn't made so, and its structure may differ.", "known_errors": "At 34 sites r²SCAN's search was repeated with twice the effort and another seed. Of their 60 forms, 49 kept their energy within 0.05 eV. Seven came out lower, by up to 0.4 eV (about 30% of r²SCAN's gap), and four higher, by up to 0.75. Forms in five compositions were relaxed again in cells eight times as large, in r²SCAN at the lower cutoff and with no new search. Some bare vacancies then gave their electrons to the band, and fell by 0.4 to 1.5 eV (30% of r²SCAN's gap or more), so the small cell can hold forms that a film wouldn't. They were all three neutral ones whose filled level lay within 0.3 eV of the conduction edge, three of 13 from there to 0.7, and seven of nine at +1 within 0.6, but none of 13 deeper forms. With electrons kept at the defect, 39 levels moved by 0.05 eV (root mean square; 4% of that gap), and 81 formation energies by 0.06, but 20 others, in which more than five atoms move over 0.5 Å, by 0.18 (15%). At the same structures, 16 r²SCAN levels differed in VASP by 0.04 eV, and 40 formation energies by 0.07 (root mean squares; 3 and 5% of the gap). From each method's conduction edge, 29 levels lay on average 0.57 eV higher in r²SCAN than in the RPA with G₀W₀'s edge, and 0.40 higher in HSE06 (19 and 14% of G₀W₀'s gap). DD-PBE0's and HISS's differed from the RPA's by 2 and 5% of it (root mean squares), though their gaps are 17% wider.", "lab_check": "We found no measured thermodynamic level or formation energy of this defect in an amorphous film, so those and their trends with composition are unchecked. HSE06's gap of amorphous InGaZnO₄ is 21% under measured ones, and DD-PBE0's and HISS's are 8 to 9% over.", "cell": {"atoms": "Ga72 O108", "side_Å": 12.74, "film's_density_g/cm³": 5.26}, "site": "cell 3, site 104 (Ga3), an O that was chosen at random, apart from its cell's others", "that_O_in_the_perfect_film": {"its_metals_(and_how_many_O_each_has)": "Ga at 1.81 Å (5 O), Ga at 1.87 Å (5 O), Ga at 1.92 Å (5 O)", "Bader_charge_e": -1.32, "electron's_potential_energy_over_the_mean_at_O_eV": -0.03, "atoms_within_3.5_Å_xyz": "O 0.00 0.00 0.00; Ga -0.40 -1.18 -1.32; Ga 1.57 -0.63 0.78; Ga -0.98 1.34 0.96; O 0.67 0.11 2.40; O 1.43 -1.98 -0.67; O 0.59 2.52 0.52; O -1.97 -0.17 1.84; O -2.01 -0.34 -2.01; Ga -0.67 -1.28 2.49; O -2.21 1.84 -0.37; O 0.10 1.47 -2.66; Ga 0.52 2.73 -1.37; O 3.09 0.30 0.32; O 0.58 -1.09 -2.96; O -0.45 -2.88 1.54; O -1.30 -2.81 -1.23"}, "cell's_gap_eV": {"r²SCAN": 2.41, "HSE06": 3.58, "DD-PBE0": 4.88, "HISS": 4.64, "HSE06, relaxed": 3.61}, "calculated_static_permittivity_in_the_correction": 11.1, "charges": [{"charge": "+2", "starting_structures": "31", "hydrogen_is": "one H on metal and a hydroxyl", "hydrogen": [{"nearest_O_Å": 2.383, "its_metals": "Ga at 1.63 Å (4 O), Ga at 1.95 Å (4 O)", "other_H_Å": 4.366, "Bader_charge_e": -0.49}, {"nearest_O_Å": 0.998, "next_O_Å": 1.61, "between_those_O_Å": 2.56, "nearest_O's_metals": "Ga at 1.89 Å (4 O), Ga at 1.94 Å (5 O)", "other_H_Å": 4.366, "Bader_charge_e": 0.63}], "from_the_chosen_site_Å": 2.09, "film's_change": {"furthest_move": "Ga by 0.81 Å", "move_over_0.5_Å": "1 Ga", "bonds_broken": "2 Ga–O", "bonds_made": "1 Ga–O"}, "H's_wavenumbers_cm⁻¹": [3070, 1677, 1132, 1068, 1014, 614], "formation_energy_eV": {"r²SCAN": 4.46, "HSE06": 4.79, "DD-PBE0": 5.9, "HISS": 5.86, "HSE06, relaxed": 4.84}, "of_which_the_images'_correction_in_r²SCAN_eV": 0.51, "to_add_for_a_free_energy_eV": {"for its O, against 0.2 bar of O₂": {"100 °C": -0.41}, "for its H, against 0.05 bar of H₂": {"100 °C": 0.77}, "note": "Those two gases can't be in equilibrium together. In H₂, water sets a far lower potential for O, which wasn't calculated."}}, {"charge": "+1", "starting_structures": "2, of which 1 trapped their charge elsewhere in the film and 1 gave electrons to the conduction band", "no_form": "r²SCAN found none here, and the hybrids weren't tried."}, {"charge": "0", "starting_structures": "39, of which 1 went to another place or bonding", "hydrogen_is": "two H on metals", "hydrogen": [{"nearest_O_Å": 2.209, "its_metals": "Ga at 1.56 Å (3 O), Ga at 1.65 Å (4 O)", "other_H_Å": 2.154, "Bader_charge_e": -0.47}, {"nearest_O_Å": 2.544, "its_metals": "Ga at 1.60 Å (4 O), Ga at 2.14 Å (5 O), Ga at 2.19 Å (4 O)", "other_H_Å": 2.154, "Bader_charge_e": -0.48}], "from_the_chosen_site_Å": 0.72, "film's_change": {"furthest_move": "O by 0.70 Å", "move_over_0.5_Å": "2 O", "bonds_broken": "2 Ga–O", "bonds_made": "1 Ga–O"}, "H's_wavenumbers_cm⁻¹": [2180, 1740, 1239, 1018, 784, 632], "formation_energy_eV": {"r²SCAN": 4.69, "HSE06": 4.6, "DD-PBE0": 4.68, "HISS": 4.92, "HSE06, relaxed": 4.6}, "a_lower_form_one_hop_away": {"hop": "H moves among the metals", "barrier_in_r²SCAN_eV": 0.94, "formation_energy_eV": {"r²SCAN": 4.33, "HSE06": 4.22, "DD-PBE0": 4.25, "HISS": 4.42, "HSE06, relaxed": 4.22}}, "to_add_for_a_free_energy_eV": {"for its O, against 0.2 bar of O₂": {"100 °C": -0.41}, "for its H, against 0.05 bar of H₂": {"100 °C": 0.7}, "note": "Those two gases can't be in equilibrium together. In H₂, water sets a far lower potential for O, which wasn't calculated."}}], "level_(+2/0)_from_the_conduction_edge_eV": {"r²SCAN": 0.11, "HSE06": -0.09, "DD-PBE0": -0.61, "HISS": -0.47, "HSE06, relaxed": -0.12}, "that_level_with_the_lower_forms_one_hop_away_eV": {"r²SCAN": -0.06, "HSE06": -0.28, "DD-PBE0": -0.83, "HISS": -0.72, "HSE06, relaxed": -0.31}, "stable_charge_at_the_conduction_edge,_before_any_hop": {"r²SCAN": "+2", "HSE06": "0", "DD-PBE0": "0", "HISS": "0", "HSE06, relaxed": "0"}, "those_methods_agree_on_it": false, "formation_energy_of_this_site's_vacancy_with_no_H,_before_any_settling_elsewhere,_by_charge_eV": {"+2": {"r²SCAN": 4.94, "HSE06": 5.23, "DD-PBE0": 6.4, "HISS": 6.32, "HSE06, relaxed": 5.28}, "0": {"r²SCAN": 4.23, "HSE06": 4.09, "DD-PBE0": 4.24, "HISS": 4.61, "HSE06, relaxed": 4.09}}, "energy_of_filling_it_from_H₂,_for_each_H,_with_electrons_at_the_conduction_edge_eV": {"from charge 0 to 0": {"r²SCAN": 0.23, "HSE06": 0.26, "DD-PBE0": 0.22, "HISS": 0.16, "HSE06, relaxed": 0.26}, "from charge +2 to 0": {"r²SCAN": -0.13, "HSE06": -0.32, "DD-PBE0": -0.86, "HISS": -0.7, "HSE06, relaxed": -0.34}}, "repeats": [{"method": "Exact exchange with RPA correlation in our DFT code, on r²SCAN's orbitals, with a screening cutoff of 200 eV and at the same k-point and structures. The program warns of so coarse a mesh, but in one InGaZnO₄ cell a 2×2×2 one moved a level and two barriers by under 0.01 eV (about 1% of a barrier). The gap and the edge are G₀W₀'s, on r²SCAN, with a 2×2×2 mesh and a screening cutoff of 100 eV, and the images' correction is r²SCAN's.", "cell's_gap_eV": 4.28, "level_(+2/0)_from_the_conduction_edge_eV": -0.65}], "notes": ["In r²SCAN, the other charge is the stable one after that hop."], "note_on_the_runs": "A run of rough relaxations has up to four, with the time of all and the steps of the longest.", "run_times": ["rough r²SCAN relaxations of a search, in our DFT code, 23 runs (180 to 181 atoms): 42 to 702 s each on 8 vCPUs (AMD EPYC, Intel Xeon).", "relaxations with a learned potential, and not DFT, 2 runs (181 atoms): 7 to 9 s each on one shared H100.", "r²SCAN relaxation and single point, in our DFT code, 3 runs (180 to 181 atoms): 239 to 265 s each on 8 vCPUs (AMD EPYC).", "single points in HSE06, DD-PBE0, HISS, with the search for lower states, in our DFT code, 3 runs (180 to 181 atoms): 35 to 49 s each on one H200.", "HSE06 relaxation and single point, in our DFT code, 3 runs (180 to 181 atoms): 22 to 29 s each on one H200.", "r²SCAN force constants by finite differences, in our DFT code, 3 runs (180 to 181 atoms): 187 to 712 s each on 8 vCPUs (AMD EPYC).", "the molecule O₂ in each method, in our DFT code (2 atoms): 46 s on one H200.", "the molecule H₂ in each method, in our DFT code (2 atoms): 47 s on one H200.", "single point with r²SCAN, then GW, in our DFT code (180 atoms): 39 s on one H200.", "single point with r²SCAN, then the RPA, in our DFT code, 2 runs (181 atoms): 79 to 84 s each on one H200.", "single points in r²SCAN, HSE06, DD-PBE0, HISS, with the search for lower states, in our DFT code (180 atoms): 117 s on one H200.", "single points in HSE06, with the search for lower states, in our DFT code (180 atoms): 40 s on one H200."]}